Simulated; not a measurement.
{"formula": "YAsP4", "space_group": "P2_1/m", "property": "band gap", "method": {"name": "HSE06, without phonons or spin–orbit coupling, but for the values that name the coupling", "program": "dft"}, "notes": ["HSE06's band edges were sought on its k-mesh, at points where the ground state's bands lie at or near their edges, and where its own levels pointed to a narrower gap. So a place that symmetry doesn't fix is usually taken from those bands, and is only rough.", "Coordinates of k are in the reciprocal axes of the conventional cell."], "values": {"band_gap_eV": 0.79, "gap_type": "indirect", "valence_top_at": "zone-boundary point k = (0.5, 0, 0)", "conduction_bottom_at": "zone-boundary point k = (0, 0, 0.5)", "least_direct_gap_eV": 1.26, "least_direct_gap_at": "near k = (0, 0.12, 0.5)", "band_gap_with_spin_orbit_eV": 0.79}, "structure": {"cell": {"a": 5.004, "b": 9.553, "c": 5.418, "beta": 101.84}, "sites": [["Y", "2e", 0.014, 0.25, 0.1562], ["As", "2e", 0.7368, 0.25, 0.6109], ["P", "4f", 0.2887, 0.0255, 0.9042], ["P", "4f", 0.3827, 0.0886, 0.5481]], "relaxed_in": "r²SCAN", "starting_structure": "a calculated one, made by putting other elements into a structure from the Materials Project or the Crystallography Open Database and relaxing it with the learned potential PET-OMat"}, "ground_state": {"method": "r²SCAN", "program": "dft", "energy_above_hull_meV_per_atom": 15, "band_gap_eV": 0.44, "magnetic_order": "none"}, "notes_on_the_results": {"notes": ["Spin–orbit coupling doesn't change the gap in r²SCAN on this structure, and so is taken not to change HSE06's."], "on_the_method": {"known_error": "In our tests on 27 semiconductors to which it gave under 1 eV, HSE06 missed the measured gap by 0.2 eV on average."}}, "run_times": {"this_property": ["HSE06 single point with band energies (12 atoms, 64 k-points, bands at 4 k-points): 32 s on 16 vCPUs (Intel Xeon).", "r²SCAN+SOC single point with band energies (12 atoms, 60 k-points, with a search for the band edges over many further k-points): 24 s on 16 vCPUs (AMD EPYC).", "Together these used 15 vCPU-minutes.", "Of these, the runs added for a study of the band edges with spin–orbit coupling (methods run: r²SCAN+SOC) used 6.4 vCPU-minutes.", "A calculation may also rest on runs that weren't added for it."]}}